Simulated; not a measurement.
{"formula": "Nb2VTe4", "space_group": "C2/m", "property": "relaxed structure and formation energy", "method": {"name": "r²SCAN", "program": "dft", "known_error": "On magnetic metals in our tests, it missed measured formation enthalpies by 0.08 eV per atom and volumes by 2% on average. Its competing phases and elements may have used any of our builds. Put on one zero, their energies agreed within 0.13 meV per atom in nine of ten, but about one magnetic run in fifty ended in another state."}, "notes": ["A learned potential took the relaxation's first steps, and DFT finished it. No distortion of lower symmetry was looked for, except any that an order of spins or orbitals brings, so the crystal may be unstable against one.", "The values with spin–orbit coupling rest on a further run, with no atom moved and the spins started along c. All the others leave it out.", "The hull is built from a list of measured and predicted phases of these elements, in the same method. Most of those were relaxed by a learned potential and then loosely by DFT, which in a few left the potential's cell as it was.", "In our tests the cohesive energies of 22 transition metals missed by 0.4 eV per atom on average, and a compound carries its elements' errors in proportion.", "The states at the Fermi level are averaged over about 0.1 eV.", "A label such as Te1 counts that element's sites, in the structure's order.", "The formation energy is relative to bcc Nb, bcc V and trigonal Te.", "Our list of phases has no other structure of this formula, so none was compared.", "A non-collinear magnetic order, of which none was calculated, may be lower.", "r²SCAN can give a metal moments that are too large, or that the real one lacks, and can choose the wrong order."], "caution": "Some of these results are doubtful; see the notes after them.", "structure": {"cell": {"a": 14.824, "b": 3.77, "c": 6.81, "beta": 116.12}, "sites": [["Nb", "4i", 0.255, 0, 0.3259], ["V", "2a", 0, 0, 0], ["Te", "4i", 0.1007, 0, 0.4477], ["Te", "4i", 0.3608, 0, 0.0222]], "relaxed_in": "r²SCAN", "before_relaxation": {"source": "a calculated one from the Alexandria database", "space_group": "C2/m", "cell": {"a": 14.765, "b": 3.721, "c": 6.83, "beta": 115.78}, "sites": [["Nb", "4i", 0.2557, 0, 0.3263], ["V", "2a", 0, 0, 0], ["Te", "4i", 0.098, 0, 0.4421], ["Te", "4i", 0.3611, 0, 0.0261]]}}, "values": {"formation_energy_eV_per_atom": -0.577, "energy_above_hull_meV_per_atom": 9, "cohesive_energy_eV_per_atom": 4.38, "band_gap_eV": 0.0, "states_at_fermi_level_per_eV_per_atom": 0.43, "unenhanced_sommerfeld_coefficient_mJ_per_K2_per_mol_of_atoms": 1.02, "density_g_per_cm3": 7.26, "volume_Å3_per_atom": 24.41, "magnetic_order": "antiferromagnetic", "kind_of_order_is_decided_in_this_method": true, "net_moment_μB_per_formula_unit": 0.0, "formation_energy_with_spin_orbit_eV_per_atom": -0.569, "band_gap_with_spin_orbit_eV": 0.0, "states_at_fermi_level_with_spin_orbit_per_eV_per_atom": 0.44, "dimensions_of_bonding": 3, "is_polar": false, "nearest_neighbours_Å": {"V–Te": 2.74, "Nb–Te": 2.76}, "neighbours": {"Nb": "6 Te (3 at 2.76, 2 at 2.92 and 1 at 3.10 Å), 2 Nb at 3.08 Å and 1 V at 3.44 Å [NbTe₆ octahedron, uneven bonds, angles 75 to 112°]", "V": "6 Te (2 at 2.74 and 4 at 2.85 Å) and 2 Nb at 3.44 Å [VTe₆ octahedron, angles 83 to 97°]", "Te1": "1 V at 2.74 Å and 3 Nb at 2.76 Å", "Te2": "2 V at 2.85 Å and 3 Nb (2 at 2.92 and 1 at 3.10 Å)"}, "shortest_distances_of_other_pairs_Å": {"V–V": 3.77}, "lowest_mixture_of_other_formulas": [{"formula": "Nb3Te4", "space_group": "P6_3/m", "share_of_atoms": 0.4, "formation_energy_eV_per_atom": -0.559, "structure_is_from": "the Materials Project"}, {"formula": "Nb4VTe8", "space_group": "P6_3/mmc", "share_of_atoms": 0.371, "formation_energy_eV_per_atom": -0.585, "structure_is_by_analogy": true}, {"formula": "VTe", "space_group": "P6_3/mmc", "share_of_atoms": 0.229, "formation_energy_eV_per_atom": -0.635, "structure_is_from": "the Materials Project"}], "energy_above_that_mixture_meV_per_atom": 9}, "notes_on_the_results": {"notes": ["Through its 6 Te, Nb shares a face with 1 V, edges with 6 Nb, and corners with 6 V. Through its 6 Te, V shares faces with 2 Nb, edges with 2 V, and corners with 12 Nb.", "The relaxed crystal is itself among the listed phases, one built by analogy with a form of Nb₂VSe₄.", "In its magnetic order, a distortion shifts atoms by up to 0.02 Å, which is averaged out in the structure that is given."]}, "run_times": {"relaxation_and_ground_state": ["The learned potential PET-OMat, first guess at the structure, which DFT may not use (7 atoms): 10 s on 4 vCPUs (AMD EPYC).", "r²SCAN single point, 2 runs (7 atoms): 13 s (288 k-points, light settings) and 14 s (60 k-points, spin-polarised) on 4 vCPUs (AMD EPYC).", "r²SCAN single point, 13 runs (spin-polarised): from 9 s (7 atoms, 288 k-points, light settings) to 42 s (14 atoms, 320 k-points) on 16 vCPUs (AMD EPYC), summing to 3.7 min.", "r²SCAN relaxation, 2 runs (spin-polarised, 7 steps): 18 s (7 atoms, 240 k-points) and 38 s (14 atoms, 120 k-points) on 16 vCPUs (AMD EPYC).", "r²SCAN single point with band energies (14 atoms, 320 k-points, bands at 409 k-points, spin-polarised): 92 s on 16 vCPUs (AMD EPYC).", "r²SCAN single point with density of states (14 atoms, 64 k-points, 512-point k-mesh for the density of states, spin-polarised): 29 s on 16 vCPUs (AMD EPYC).", "r²SCAN+SOC single point with density of states (14 atoms, 64 k-points, 512-point k-mesh for the density of states): 3.6 min on 16 vCPUs (AMD EPYC).", "Together these used 2.8 vCPU-hours."]}}